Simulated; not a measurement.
{"formula": "Li8InO6", "space_group": "R-3", "property": "electric field gradients and quadrupole couplings", "method": {"name": "r²SCAN", "program": "dft", "known_error": "In our tests on 74 crystals, none a known magnet or with a U, 83 quadrupole couplings lay typically 10% from the measured ones, but small ones can be far off, and in four salts with nearly degenerate d orbitals Fe's Mössbauer splittings were mostly 1.6 to 3 times too large."}, "notes": ["The gradients are for atoms at rest. Vzz is the tensor's principal value of largest size. A coupling is the size of eQVzz/h, for the isotope's tabulated quadrupole moment Q (Stone, IAEA, INDC(NDS)-0833, 2021). A site's number counts its element's sites in the structure's order.", "Spin–orbit coupling is left out, which can move the gradients at and beside In. In our tests it moved some heavy elements' by next to nothing, and Bi's in Bi₂Se₃ by over half.", "The gradients are those of the magnetic state, whose order, uneven filling of the orbitals or slight distortion can give a site a gradient or an asymmetry that the structure's symmetry forbids. Where it makes a site's atoms differ, the largest is given. An NQR line leaves out the hyperfine field of that order, which would split it."], "caution": "Some of these results are doubtful; see the notes after them.", "values": {"sites": {"Li1": {"Vzz_1e21_V_per_m2": 0.06, "asymmetry": 0.0, "isotope": "7Li", "quadrupole_coupling_size_MHz": 0.062, "highest_NQR_line_MHz": 0.031}, "Li2": {"Vzz_1e21_V_per_m2": 0.09, "asymmetry": 0.99, "isotope": "7Li", "quadrupole_coupling_size_MHz": 0.087, "highest_NQR_line_MHz": 0.05}, "In": {"Vzz_1e21_V_per_m2": -1.87, "asymmetry": 0.0, "Vzz_axis": "along c", "isotope": "115In", "quadrupole_coupling_size_MHz": 35.0, "highest_NQR_line_MHz": 5.83}, "O": {"Vzz_1e21_V_per_m2": 5.62, "asymmetry": 0.21, "isotope": "17O", "quadrupole_coupling_size_MHz": 3.48, "highest_NQR_line_MHz": 1.04}}}, "structure": {"cell": {"a": 5.475, "c": 15.5}, "sites": [["Li", "6c", 0, 0, 0.3454], ["Li", "18f", 0.0169, 0.3655, 0.8795], ["In", "3a", 0, 0, 0], ["O", "18f", 0.0086, 0.3548, 0.7502]], "relaxed_in": "r²SCAN", "starting_structure": "a calculated one from the Open Quantum Materials Database"}, "ground_state": {"method": "r²SCAN", "program": "dft", "energy_above_hull_meV_per_atom": 59, "magnetic_order": "ferromagnetic", "kind_of_order_is_decided_in_this_method": false}, "notes_on_the_results": {"notes": ["By Löwdin's projections, In's p orbital along the axis of Vzz holds 0.46 electrons, and the two across it 0.45 each on average. These counts move charge from anions to cations, so they compare only between sites with like neighbours, and to about 0.03 electron. In our tests an imbalance of under 0.2 electron followed the gradient poorly.", "At Li1, Li2 and O, a coarser mesh of k-points may change the gradient by up to a quarter, or by 0.04 × 10²¹ V/m² where it is small.", "Where the asymmetry is near 1, Vzz's sign and axis say little.", "The remaining notes are on the crystal's structure and ground state.", "DFT often gives a metal weak moments that the real one lacks, so this one's may not be real.", "The ground state's Fermi level lies about 0.2 eV below a gap of about 4.9 eV, with 1 hole between them for every 15 atoms. The crystal's carriers and moments are those of holes in its anions' p bands. A functional without exact exchange spreads such holes too far, and so can a hybrid on the same symmetric structure. A real crystal would probably trap them, on single anions or in bonds between two, and not be a magnetic metal."]}, "run_times": {"this_property": ["r²SCAN single point with electric field gradients, 2 runs (15 atoms, spin-polarised): 26 s (9×9×9 k-mesh) and 34 s (1,600 k-points) on 16 vCPUs (Intel Xeon).", "r²SCAN single point (15 atoms, 9×9×9 k-mesh, spin-polarised): 41 s on 16 vCPUs (Intel Xeon).", "Together these used 27 vCPU-minutes."]}}